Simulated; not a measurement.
{"material": "amorphous SiO₂/largely crystalline HfO₂ with an oxide layer of 50% Pb and 50% Ti", "family": "dipole layers between amorphous silica and largely crystalline hafnia", "design": {"dopant": "Ti", "codopant": "Pb", "share": 50}, "added_cations_1e14_per_cm2": {"Pb": 3.63, "Ti": 3.63}, "method": "Learned potentials made this structure. NEP89 quenched the two films, and PET-MAD relaxed them, and then, with every mass set to 25 u, melted the middle of the stack at 5000 K, held it at 3200 K for 4.5 ps, cooled it to 1400 K in 9 ps and then to 100 K, and relaxed it. r²SCAN at 500 eV (PAW, Γ point, dipole correction) then relaxed it for up to 12 steps, towards 0.12 eV/Å. Atoms tagged 0 stayed where the potentials put them, and those tagged 2 moved as one body. The undoped stacks' and crystalline oxides' values were calculated beforehand in the DFT code, with the same PAW files. A threshold shift is the vacuum step of a blank, which is the same stack with a layer of HfO₂, less this stack's.", "check_against_measurements": "This method missed its check: for six elements, differences between mean shifts were 0.32 V off, where 0.25 was allowed and predicting no change gives 0.44. That supports a large change's direction, and not its size. The other quantities are unchecked. No measured shift was compared for Pb. Measured with Ti alone, in other stacks: about +0.25 V for 1 nm of its oxide (Maeng et al., Applied Physics Letters 96, 082905, 2010).", "limits": "There is no silicon channel, gate metal or fixed charge, and the layer was put at the interface by hand. The potentials have no explicit long-range electrostatics. PET-MAD's energies favour large dipoles more than r²SCAN's do, so it probably exaggerates differences between layers. The slab's free faces can set its gap. The melt's height is fixed by an assumed volume for each oxide, which the added thickness mostly repeats.", "note": "This is one small glass. Its step scatters from glass to glass by 0.6 to 1.2 V, depending on the layer, so only the mean of many is a prediction. A state's shares are as the DFT code divides it among the atoms, and another division would give other shares.", "zero_of_the_shifts": "The blank only adds HfO₂ to HfO₂, which should shift nothing, yet its vacuum step lies 0.26 ± 0.05 V from that of the stack with no layer, for an unknown cause. So the zero of these shifts is unsure by about that much, and those from the blank were mostly more negative than the measured ones.", "threshold_shift_of_all_cells_V": {"mean": -0.456, "standard_error": 0.061, "cells": 127, "mean_from_the_stack_with_no_layer": -0.196}, "r2SCAN": {"vacuum_step_hafnia_less_silica_eV": -0.796, "slab_gap_eV": 2.871, "highest_filled_state_shares": {"O": 0.73, "Si": 0.0, "Hf": 0.05, "Pb": 0.2, "Ti": 0.02}, "lowest_empty_state_shares": {"O": 0.19, "Si": 0.01, "Hf": 0.0, "Pb": 0.02, "Ti": 0.77}, "threshold_shift_V": -1.11, "largest_force_left_eV_per_angstrom": 0.166, "dopants": {"Pb": {"effective_coordination_number": 4.39, "oxygen_bond_angstrom": 2.429, "share_of_its_oxygens_on_Si": 0.42, "share_of_its_oxygens_on_Hf": 0.47}, "Ti": {"effective_coordination_number": 4.03, "oxygen_bond_angstrom": 1.857, "share_of_its_oxygens_on_Si": 0.38, "share_of_its_oxygens_on_Hf": 0.44}}, "Si_O_Si_bridges": 42, "oxygens_on_one_Si": 12, "O_O_bonds": 0}, "structure_from_the_learned_potentials": {"cell_angstrom": [10.5, 10.5, 29.0], "elements": "O O O O O Si O Si O O O O Si O Si O Si O Si O O O O Si O Si Si Si O Si O O O Si O Si Si O Si Si O O Si O O Si O Si O O O O O O O Si Si O O O O Si O O O O O O Si O O Si O Hf O O O O Hf Hf O O Hf O O Hf O O Hf O Hf O O O O O Hf O Hf O O O O O O O Hf O O O Hf Hf Hf O O Hf O Hf Hf O O O Hf Hf Hf O O O O O O Hf Hf Hf O O Hf O O O O O O Hf O Pb Pb O Pb Ti O O O Ti Pb O O O O O O Ti O Ti", "tags": "00010111010101100110000000010110111000000010110111001100010111111011110112222121121122112121222212112222122121122112121222111122211211121111121211111111111111111111", "positions_angstrom": [[1.98, 3.914, 7.831], [7.871, 2.614, 7.948], [5.545, 5.747, 6.453], [4.306, 7.533, 9.435], [4.013, 0.08, 5.872], [0.038, 10.332, 10.062], [3.56, 4.66, 10.407], [8.571, 2.824, 12.526], [9.98, 6.447, 5.071], [0.006, 2.143, 15.358], [4.756, 4.007, 8.22], [5.64, 0.398, 11.917], [0.583, 4.335, 8.56], [6.363, 9.037, 10.241], [3.419, 8.115, 10.658], [0.914, 9.46, 8.81], [7.845, 2.907, 6.334], [8.958, 1.427, 13.326], [2.641, 0.558, 9.734], [8.814, 4.104, 5.812], [8.344, 1.584, 5.498], [6.611, 7.559, 8.13], [1.002, 4.284, 5.417], [5.262, 9.753, 6.489], [1.362, 9.98, 6.296], [8.335, 0.04, 6.02], [10.143, 5.045, 5.911], [9.453, 0.997, 14.863], [5.351, 8.254, 5.865], [5.613, 3.786, 13.469], [8.325, 0.928, 16.03], [2.798, 0.661, 8.124], [7.104, 3.257, 13.113], [5.836, 9.27, 11.77], [3.61, 1.509, 10.603], [9.176, 7.733, 5.709], [5.084, 4.227, 6.651], [10.095, 8.07, 7.006], [2.203, 3.553, 6.243], [0.196, 9.522, 7.361], [6.27, 3.27, 6.083], [4.989, 9.603, 8.076], [4.918, 1.824, 11.472], [9.394, 0.018, 7.276], [9.214, 0.696, 9.61], [5.042, 4.321, 9.812], [2.123, 1.965, 5.938], [2.219, 5.349, 10.962], [6.791, 8.318, 12.645], [6.035, 5.553, 10.254], [6.756, 10.362, 6.36], [8.835, 9.25, 5.092], [2.288, 7.019, 10.96], [4.45, 8.346, 11.907], [10.26, 2.956, 8.733], [2.582, 0.539, 6.525], [6.294, 7.138, 6.582], [2.939, 9.578, 10.302], [7.734, 7.048, 5.901], [10.105, 10.003, 14.889], [8.556, 2.782, 10.859], [5.982, 5.447, 15.802], [5.423, 4.077, 15.064], [1.813, 4.991, 12.437], [1.18, 0.978, 10.307], [10.331, 5.324, 7.514], [5.647, 2.949, 10.532], [0.952, 5.06, 9.947], [8.897, 2.265, 9.289], [4.6, 2.627, 12.888], [3.7, 4.014, 5.834], [5.582, 8.426, 8.984], [4.947, 9.399, 15.883], [1.809, 7.298, 22.402], [5.306, 0.615, 23.929], [0.058, 0.928, 22.103], [5.305, 3.422, 23.867], [2.054, 8.297, 15.755], [8.809, 2.048, 22.396], [7.155, 8.794, 19.672], [7.074, 7.211, 18.374], [1.806, 0.615, 23.924], [3.573, 3.54, 19.761], [5.478, 4.717, 19.774], [5.31, 8.675, 23.875], [5.31, 7.299, 22.406], [7.365, 9.833, 17.85], [1.853, 7.492, 20.316], [3.559, 9.964, 23.501], [1.689, 4.736, 20.117], [0.06, 9.966, 23.499], [9.159, 4.726, 15.951], [3.558, 0.929, 22.109], [8.809, 5.862, 23.926], [5.304, 5.861, 23.929], [7.062, 8.707, 21.924], [1.721, 1.002, 18.588], [0.058, 6.181, 22.107], [0.195, 8.725, 16.338], [3.475, 5.048, 18.336], [1.807, 5.862, 23.922], [3.558, 6.182, 22.106], [1.805, 3.422, 23.862], [7.058, 6.183, 22.114], [5.241, 2.3, 20.283], [3.552, 3.452, 21.912], [0.056, 4.711, 23.491], [5.257, 7.503, 20.232], [0.058, 8.702, 21.921], [3.557, 7.561, 18.303], [10.428, 3.664, 19.771], [3.554, 4.712, 23.493], [5.307, 2.047, 22.4], [8.583, 4.721, 19.366], [5.319, 9.946, 19.546], [7.06, 9.965, 23.505], [7.22, 2.187, 18.256], [1.807, 2.047, 22.393], [8.683, 0.848, 18.133], [1.812, 8.673, 23.87], [8.807, 3.423, 23.865], [0.053, 3.453, 21.908], [1.833, 6.175, 18.75], [5.24, 6.236, 18.512], [0.015, 8.853, 19.811], [8.88, 2.309, 20.27], [7.056, 3.456, 21.914], [7.058, 0.933, 22.115], [8.81, 8.674, 23.878], [4.922, 6.56, 16.35], [3.088, 9.996, 17.826], [7.056, 4.712, 23.498], [7.022, 3.373, 19.826], [3.597, 8.983, 19.818], [8.876, 10.108, 19.794], [8.813, 0.616, 23.926], [8.583, 5.903, 17.645], [1.772, 10.07, 20.014], [3.263, 2.229, 18.243], [1.686, 2.242, 20.238], [0.107, 10.249, 17.775], [3.567, 8.705, 21.919], [8.903, 7.609, 20.25], [8.81, 7.301, 22.407], [5.322, 5.25, 12.817], [7.232, 8.937, 15.553], [10.134, 7.211, 11.628], [7.985, 5.871, 12.301], [5.254, 0.89, 17.632], [0.172, 3.7, 16.446], [0.09, 2.391, 18.1], [0.575, 7.735, 18.184], [6.677, 5.01, 17.248], [8.83, 5.496, 14.11], [1.555, 3.142, 13.537], [9.09, 7.561, 16.57], [10.205, 9.37, 11.262], [9.603, 3.943, 13.139], [1.522, 4.259, 15.57], [0.189, 5.047, 18.023], [9.912, 6.802, 13.953], [3.603, 8.56, 16.618], [7.148, 6.117, 14.885], [6.389, 6.401, 11.916]]}, "structure_after_r2SCAN": {"cell_angstrom": [10.5, 10.5, 29.0], "elements": "O O O O O Si O Si O O O O Si O Si O Si O Si O O O O Si O Si Si Si O Si O O O Si O Si Si O Si Si O O Si O O Si O Si O O O O O O O Si Si O O O O Si O O O O O O Si O O Si O Hf O O O O Hf Hf O O Hf O O Hf O O Hf O Hf O O O O O Hf O Hf O O O O O O O Hf O O O Hf Hf Hf O O Hf O Hf Hf O O O Hf Hf Hf O O O O O O Hf Hf Hf O O Hf O O O O O O Hf O Pb Pb O Pb Ti O O O Ti Pb O O O O O O Ti O Ti", "tags": "00010111010101100110000000010110111000000010110111001100010111111011110112222121121122112121222212112222122121122112121222111122211211121111121211111111111111111111", "positions_angstrom": [[1.98, 3.914, 7.831], [7.871, 2.614, 7.948], [5.545, 5.747, 6.453], [4.338, 7.508, 9.467], [4.013, 0.08, 5.872], [0.018, 10.318, 10.055], [3.584, 4.625, 10.401], [8.55, 2.695, 12.398], [9.98, 6.447, 5.071], [-0.027, 1.791, 14.992], [4.756, 4.007, 8.22], [5.723, 0.351, 11.889], [0.583, 4.335, 8.56], [6.371, 9.061, 10.201], [3.433, 8.086, 10.681], [0.914, 9.46, 8.81], [7.845, 2.907, 6.334], [8.887, 1.217, 13.02], [2.614, 0.485, 9.716], [8.814, 4.104, 5.812], [8.344, 1.584, 5.498], [6.611, 7.559, 8.13], [1.002, 4.284, 5.417], [5.262, 9.753, 6.489], [1.362, 9.98, 6.296], [8.335, 0.04, 6.02], [10.143, 5.045, 5.911], [9.391, 0.66, 14.511], [5.351, 8.254, 5.865], [5.594, 3.641, 13.314], [8.26, 0.575, 15.662], [2.798, 0.661, 8.124], [7.093, 3.128, 12.998], [5.863, 9.218, 11.735], [3.651, 1.389, 10.536], [9.176, 7.733, 5.709], [5.084, 4.227, 6.651], [10.095, 8.07, 7.006], [2.203, 3.553, 6.243], [0.196, 9.522, 7.361], [6.27, 3.27, 6.083], [4.989, 9.603, 8.076], [4.948, 1.723, 11.389], [9.394, 0.018, 7.276], [9.215, 0.692, 9.59], [5.061, 4.283, 9.802], [2.123, 1.965, 5.938], [2.242, 5.298, 10.965], [6.804, 8.166, 12.517], [6.098, 5.493, 10.186], [6.756, 10.362, 6.36], [8.835, 9.25, 5.092], [2.34, 6.962, 11.006], [4.425, 8.422, 11.921], [10.26, 2.956, 8.733], [2.582, 0.539, 6.525], [6.294, 7.138, 6.582], [2.87, 9.495, 10.261], [7.734, 7.048, 5.901], [10.005, 9.654, 14.439], [8.5, 2.794, 10.756], [5.942, 5.244, 15.532], [5.354, 3.856, 14.891], [1.808, 4.904, 12.424], [1.179, 0.941, 10.329], [10.331, 5.324, 7.514], [5.65, 2.885, 10.474], [0.967, 5.07, 9.939], [8.894, 2.252, 9.248], [4.554, 2.501, 12.78], [3.7, 4.014, 5.834], [5.581, 8.422, 8.978], [4.692, 9.086, 15.417], [1.49, 6.706, 21.867], [4.988, 0.023, 23.394], [-0.26, 0.336, 21.568], [4.987, 2.83, 23.332], [1.895, 7.908, 15.172], [8.491, 1.456, 21.862], [6.737, 8.538, 19.241], [6.668, 6.977, 18.049], [1.488, 0.023, 23.39], [3.275, 3.035, 19.23], [5.166, 4.232, 19.313], [4.992, 8.083, 23.341], [4.991, 6.707, 21.871], [6.976, 9.611, 17.47], [1.524, 6.962, 19.778], [3.241, 9.372, 22.966], [1.464, 4.197, 19.61], [-0.258, 9.374, 22.964], [8.93, 4.419, 15.647], [3.24, 0.337, 21.574], [8.491, 5.271, 23.392], [4.986, 5.269, 23.394], [6.744, 8.115, 21.389], [1.421, 0.494, 18.066], [-0.26, 5.589, 21.572], [-0.051, 8.123, 15.681], [3.234, 4.581, 17.824], [1.489, 5.27, 23.388], [3.24, 5.59, 21.572], [1.486, 2.83, 23.327], [6.74, 5.591, 21.579], [4.938, 1.771, 19.722], [3.234, 2.86, 21.377], [-0.262, 4.119, 22.957], [4.84, 7.002, 19.782], [-0.26, 8.11, 21.386], [3.257, 7.1, 17.789], [10.149, 3.183, 19.323], [3.236, 4.12, 22.958], [4.989, 1.456, 21.865], [8.303, 4.214, 19.125], [4.957, 9.504, 19.155], [6.741, 9.373, 22.97], [6.959, 1.838, 17.677], [1.489, 1.455, 21.858], [8.449, 0.479, 17.796], [1.493, 8.081, 23.336], [8.489, 2.832, 23.331], [-0.265, 2.861, 21.374], [1.581, 5.659, 18.219], [4.929, 5.81, 18.113], [-0.225, 8.354, 19.193], [8.57, 1.699, 19.7], [6.738, 2.864, 21.379], [6.74, 0.341, 21.581], [8.492, 8.082, 23.344], [4.798, 6.311, 15.96], [2.83, 9.548, 17.359], [6.738, 4.121, 22.963], [6.713, 2.914, 19.294], [3.246, 8.483, 19.319], [8.577, 9.53, 19.382], [8.495, 0.024, 23.392], [8.368, 5.806, 17.714], [1.465, 9.558, 19.525], [2.889, 1.81, 17.679], [1.385, 1.687, 19.732], [-0.208, 9.764, 17.381], [3.249, 8.114, 21.384], [8.79, 6.894, 19.468], [8.491, 6.709, 21.872], [5.334, 5.095, 12.641], [7.018, 8.708, 15.273], [10.261, 7.222, 11.749], [8.144, 5.767, 12.144], [4.944, 0.529, 17.148], [-0.119, 3.339, 16.11], [-0.214, 1.966, 17.638], [0.445, 7.258, 17.537], [6.577, 4.808, 16.986], [8.816, 5.301, 14.024], [1.623, 2.982, 13.429], [8.714, 7.307, 16.384], [10.156, 9.33, 11.219], [9.596, 3.777, 13.047], [1.295, 4.042, 15.432], [-0.158, 4.631, 17.726], [9.95, 6.699, 14.119], [3.396, 8.128, 16.106], [7.061, 5.888, 14.539], [6.507, 6.258, 11.864]]}, "run_times": ["melt and quench of 2 cells with the learned potential PET-MAD, 64 runs (164 atoms): 3,334 to 6,077 s each on 4 vCPUs (AMD EPYC).", "r²SCAN relaxation, 127 runs (164 atoms): 115 to 1,108 s each on 16 vCPUs (AMD EPYC, Intel Xeon).", "HSE06 single point, 4 runs (164 atoms): 477 to 693 s each on 16 vCPUs (AMD EPYC)."]}